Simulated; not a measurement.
{"formula": "Pt2GaAl3", "space_group": "Pmc2_1", "property": "electric field gradients and quadrupole couplings", "method": {"name": "r²SCAN", "program": "dft", "known_error": "These runs use's own PAW data, which differ from the ground state's."}, "notes": ["The gradients are for atoms at rest. Vzz is the tensor's principal value of largest size. A coupling is the size of eQVzz/h, for the isotope's tabulated quadrupole moment Q (Stone, IAEA, INDC(NDS)-0833, 2021). A site's number counts its element's sites in the structure's order.", "Spin–orbit coupling is left out, which can move the gradients at and beside Pt. In our tests it moved some heavy elements' by next to nothing, and Bi's in Bi₂Se₃ by over half."], "caution": "Some of these results are doubtful; see the notes after them.", "structure": {"cell": {"a": 3.934, "b": 7.981, "c": 5.95}, "sites": [["Pt", "2a", 0, 0.0984, 0], ["Pt", "2b", 0.5, 0.3943, 0.4857], ["Ga", "2a", 0, 0.4085, 0.8024], ["Al", "2a", 0, 0.2085, 0.3967], ["Al", "2b", 0.5, 0.0859, 0.6859], ["Al", "2b", 0.5, 0.2921, 0.0861]], "relaxed_in": "r²SCAN", "starting_structure": "a calculated one from the Alexandria database"}, "values": {"sites": {"Pt1": {"Vzz_1e21_V_per_m2": 22.6, "asymmetry": 0.22, "Vzz_axis": "at 24° to its shortest bond (to Al)"}, "Pt2": {"Vzz_1e21_V_per_m2": 20.7, "asymmetry": 0.6, "Vzz_axis": "at 24° to its shortest bond (to Al)"}, "Ga": {"Vzz_1e21_V_per_m2": -3.42, "asymmetry": 0.55, "isotope": "69Ga", "quadrupole_coupling_size_MHz": 14.1, "highest_NQR_line_MHz": 7.43}, "Al1": {"Vzz_1e21_V_per_m2": 1.58, "asymmetry": 0.17, "isotope": "27Al", "quadrupole_coupling_size_MHz": 5.59, "highest_NQR_line_MHz": 1.67}, "Al2": {"Vzz_1e21_V_per_m2": -1.4, "asymmetry": 0.64, "isotope": "27Al", "quadrupole_coupling_size_MHz": 4.96, "highest_NQR_line_MHz": 1.39}, "Al3": {"Vzz_1e21_V_per_m2": 1.51, "asymmetry": 0.46, "isotope": "27Al", "quadrupole_coupling_size_MHz": 5.37, "highest_NQR_line_MHz": 1.55}}}, "ground_state": {"method": "r²SCAN", "program": "dft", "energy_above_hull_meV_per_atom": 124, "magnetic_order": "none"}, "notes_on_the_results": {"notes": ["By Löwdin's projections in the DFT code, Pt1's d orbitals hold 9.00 electrons, and dxy + dx²−y² − (dxz + dyz)/2 − dz² is −0.04, with z along the axis of Vzz; Pt2's d orbitals hold 8.98 electrons, and dxy + dx²−y² − (dxz + dyz)/2 − dz² is −0.03, with z along the axis of Vzz. These counts move charge from anions to cations, so they compare only between sites with like neighbours, and to about 0.03 electron. A positive imbalance makes Vzz more positive, but uneven p orbitals, which aren't counted, often outweigh it.", "The gradient at Pt1 and Pt2 is what is left of large parts that cancel.", "At Ga, Al1, Al2 and Al3, a coarser mesh of k-points may change the gradient by up to a quarter, or by 0.04 × 10²¹ V/m² where it is small.", "We haven't compared a gradient at Pt1 and Pt2 with measurement, so the known error doesn't cover it."]}, "run_times": {"this_property": ["r²SCAN single point with electric field gradients (12 atoms, 1,008 k-points): 36 s on 4 vCPUs (Intel Xeon).", "r²SCAN single point with electric field gradients on a coarser k-mesh as a check (12 atoms, 490 k-points): 57 s on 4 vCPUs (Intel Xeon).", "r²SCAN single point (12 atoms, 490 k-points): 17 s on 16 vCPUs (AMD EPYC).", "Together these used 11 vCPU-minutes."]}}